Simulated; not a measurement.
{"formula": "CaBeF4", "space_group": "I4_1/a", "property": "refractive index and optical absorption", "method": {"name": "r²SCAN by independent particles, moved to HSE06's gap, without excitons, local fields, phonons or spin–orbit coupling", "program": "dft", "known_error": "In our tests on 54 crystals with direct gaps over 1.2 eV, it missed the refractive index measured below the gap by 3% on average, while Abbe numbers were about a quarter too high, and absorption near the edge was often only half the measured."}, "notes": ["The onsets rest on HSE06's gap, which is too narrow in such halides, and leave out excitons, which lower a real edge and so take back part of that error. In our tests on five, that gap lay from 1.5 eV under the measured edge of absorption to 0.3 above it.", "The remaining notes are on the crystal's structure and ground state.", "The gap of a halide in r²SCAN is typically 25 to 35% too narrow, by our tests."], "values": {"refractive_index_at_long_wavelengths": 1.44, "electronic_permittivity": 2.07, "refractive_index_at_589_nm": 1.45, "refractive_index_at_589_nm_by_polarisation": {"across c": 1.44, "along c": 1.45}, "birefringence_at_long_wavelengths": 0.004, "birefringence_at_589_nm": 0.004, "abbe_number": 130, "onset_of_direct_absorption_at_1_per_μm_eV": 10.52, "onset_above_band_gap_eV": 0.04, "onset_of_direct_absorption_at_10_per_μm_eV": 11.23, "direct_absorption_at_589_nm_per_μm": 0, "efficiency_of_an_ideal_solar_cell_0.5_μm_thick_by_direct_absorption_percent": 0.0}, "measured": ["Measured on BeCaF4 (I41/amd): refractive index 1.388 (at 589 nm, least principal value).", "Measured on BeCaF4 (I41/amd): refractive index 1.393 (at 589 nm, greatest principal value)."], "structure": {"origin_choice": 2, "cell": {"a": 4.834, "c": 11.098}, "sites": [["Ca", "4a", 0, 0.25, 0.125], ["Be", "4b", 0, 0.25, 0.625], ["F", "16f", 0.1255, 0.0052, 0.6993]], "relaxed_in": "r²SCAN", "starting_structure": "a calculated one, made by putting other elements into a structure from the Materials Project or the Crystallography Open Database and relaxing it with the learned potential PET-OMat"}, "ground_state": {"method": "r²SCAN", "program": "dft", "energy_above_hull_meV_per_atom": 12, "magnetic_order": "none"}, "notes_on_the_results": {"notes": ["Every transition is moved up by 1.41 eV, which makes the least direct gap 10.49 eV, as in HSE06. That is also its band gap, to within 0.02 eV.", "The transition across r²SCAN's least direct gap, at Γ, is allowed: its Kane energy 2|p|²/m is 3.29 eV, as a mean over polarisations (4.9 across c and 0.00 along c). That is summed over the 2 transitions within about 0.03 eV of the lowest.", "Some polarisation reaches 1 per μm at 10.50 eV, and at 10.83 eV all of them do, a spread of 0.32 eV. By axis, it is first reached at 10.50 eV across c and 10.83 eV along c.", "Up to 17 eV, the mean ε₂, smoothed by 0.1 eV, has peaks of 2.7 at 12.7 eV and 2.7 at 13.3 eV.", "The remaining notes are on the crystal's structure and ground state.", "The crystal lies 12 meV per atom above another structure of this formula, one from OQMD in space group I4_1/amd."]}, "run_times": {"this_property": ["HSE06 single point with band energies (12 atoms, 4×4×4 k-mesh, bands at 1 k-point): 9 s on 16 vCPUs (AMD EPYC).", "r²SCAN single point with independent-particle optics (12 atoms, 128 k-points, 90 bands, k·p interpolation between the k-points): 46 s on 4 vCPUs (Intel Xeon).", "r²SCAN single point with independent-particle optics (12 atoms, 128 k-points, 1 k-point for the optics, 38 empty bands): 16 s on 4 vCPUs (Intel Xeon).", "Together these used 6.5 vCPU-minutes."]}}